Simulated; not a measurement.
{"formula": "CaAg2GeS4", "space_group": "I222", "property": "band gap under pressure", "method": {"name": "r²SCAN, from cells of slightly less and more volume with the shape and atoms relaxed, at 0 K", "program": "dft", "known_error": "In our tests of r²SCAN on nine mostly stiff crystals without moments, the gap's dE/d ln V was on average 1.0 eV from the measured one and its dE/dP 7 meV per GPa, though a soft crystal's error per GPa can be many times that."}, "notes": ["The remaining notes are on the crystal's structure and ground state.", "r²SCAN puts Cu's and Ag's filled d levels too high, so such a compound's gap is typically 0.6 to 1.1 eV too narrow, and can close."], "caution": "Some of these results are doubtful; see the notes after them.", "structure": {"cell": {"a": 6.842, "b": 7.147, "c": 7.164}, "sites": [["Ag", "4g", 0, 0.2914, 0], ["Ca", "2b", 0.5, 0, 0], ["Ge", "2c", 0, 0, 0.5], ["S", "8k", 0.1866, 0.1817, 0.3225]], "relaxed_in": "r²SCAN", "starting_structure": "a calculated one, made by putting other elements into a structure from the Materials Project or the Crystallography Open Database and relaxing it with the learned potential PET-OMat"}, "values": {"gap_slope_with_pressure_meV_per_GPa": null, "gap_slope_with_log_volume_eV": null, "least_direct_gap_slope_with_log_volume_eV": null, "hydrostatic_bulk_modulus_GPa": 38.2}, "ground_state": {"method": "r²SCAN", "program": "dft", "energy_above_hull_meV_per_atom": 33, "band_gap_eV": 0.67, "magnetic_order": "none"}, "notes_on_the_results": {"notes": ["With 2% less and more volume (steps of 0.02 in ln V), and the shape and atoms relaxed, the pressure changes by +0.84 and −0.68 GPa, which is a bulk modulus of 38.2 GPa. Each 1% of volume changes a by −0.06%, b by 0.25% and c by 0.81%.", "The r²SCAN gap changes by −47 meV when squeezed and by +58 meV when stretched. Those make no single slope. The squeezed side alone gives a dE/d ln V of 2.33 eV and the stretched side 2.91, and neither counts as a result.", "The least direct gap changes by −52 meV when squeezed and by +63 meV when stretched. Those make no single slope. The squeezed side alone gives a dE/d ln V of 2.61 eV and the stretched side 3.17, and neither counts as a result."]}, "run_times": {"this_property": ["r²SCAN relaxation in a fixed cell, 8 runs (8 atoms, 6×6×6 k-mesh): from 6 s (1 step) to 17 s (5 steps) on 16 vCPUs (AMD EPYC), summing to 92 s.", "r²SCAN single point with band energies, 3 runs (8 atoms, 5×5×5 k-mesh, bands at 43 k-points): 14 to 15 s each on 4 vCPUs (AMD EPYC), summing to 43 s.", "Together these used 27 vCPU-minutes."]}}